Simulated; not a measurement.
{"formula": "Zr2Te2Se", "space_group": "P-3m1", "property": "electric field gradients and quadrupole couplings", "method": {"name": "r²SCAN+rVV10", "program": "dft", "known_error": "In our tests on 74 crystals, 83 quadrupole couplings of various elements lay typically 10% from the measured ones, and within 25% four times in five, though small ones can be far off."}, "notes": ["The gradients are for atoms at rest. Vzz is the tensor's principal value of largest size. A coupling is the size of eQVzz/h, for the isotope's tabulated quadrupole moment Q (Stone, IAEA, INDC(NDS)-0833, 2021).", "Spin–orbit coupling is left out, which can move the gradients at and beside Te. In our tests it moved some heavy elements' by next to nothing, and Bi's in Bi₂Se₃ by over half."], "caution": "Some of these results are doubtful; see the notes after them.", "values": {"sites": {"Zr": {"Vzz_1e21_V_per_m2": -2.31, "asymmetry": 0.0, "Vzz_axis": "along c", "isotope": "91Zr", "quadrupole_coupling_size_MHz": 9.82, "highest_NQR_line_MHz": 2.95}, "Te": {"Vzz_1e21_V_per_m2": -4.74, "asymmetry": 0.0}, "Se": {"Vzz_1e21_V_per_m2": -2.45, "asymmetry": 0.0}}}, "structure": {"cell": {"a": 3.926, "c": 9.995}, "sites": [["Zr", "2d", "1/3", "2/3", 0.1489], ["Te", "2d", "1/3", "2/3", 0.6687], ["Se", "1a", 0, 0, 0]], "relaxed_in": "r²SCAN+rVV10", "starting_structure": "a calculated one from the Alexandria database"}, "ground_state": {"method": "r²SCAN+rVV10", "program": "dft", "energy_above_hull_meV_per_atom": 77, "magnetic_order": "none"}, "notes_on_the_results": {"notes": ["At Te and Se, a coarser mesh of k-points may change the gradient by up to a quarter, or by 0.04 × 10²¹ V/m² where it is small."]}, "run_times": {"this_property": ["r²SCAN+rVV10 single point with electric field gradients, 2 runs (5 atoms): 9 s (1,792 k-points) and 12 s (3,087 k-points) on 16 vCPUs (AMD EPYC)."]}}